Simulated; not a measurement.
{"formula": "RuSbO4", "space_group": "P2_1/c", "property": "a calculation that gave no result", "of": {"calculation": "magnetocrystalline anisotropy", "settings": {"functional": "r2SCAN", "self-consistent": false}}, "method": {"name": "magnetocrystalline anisotropy, for the crystal as relaxed in r²SCAN", "program": "dft"}, "notes": ["The remaining notes are on the crystal's structure and ground state.", "The magnetic orders were compared without spin–orbit coupling, which is strong on Ru, and can change which is lowest.", "r²SCAN can choose the wrong magnetic order, or give one to a crystal that really has none."], "caution": "The crystal's structure or ground state is in some doubt; see the notes after the results.", "structure": {"cell": {"a": 5.576, "b": 4.647, "c": 5.612, "beta": 111.58}, "sites": [["Ru", "2a", 0, 0, 0], ["Sb", "2d", 0.5, 0, 0.5], ["O", "4e", 0.156, 0.1913, 0.3517], ["O", "4e", 0.3519, 0.6979, 0.6616]], "relaxed_in": "r²SCAN", "starting_structure": "a calculated one from the Alexandria database"}, "ground_state": {"method": "r²SCAN", "program": "dft", "energy_above_hull_meV_per_atom": 0, "magnetic_order": "antiferromagnetic"}, "notes_on_the_results": {"notes": ["The anisotropy is not settled, since second variation couldn't be solved, and self-consistent runs alone aren't made for an order of so low a symmetry. The finest k-mesh has 64 points, with a smearing of 0.05 eV.", "The remaining notes are on the crystal's structure and ground state.", "Without a U, the gap in r²SCAN of a compound with moments on an open d shell can be several times too narrow."]}, "run_times": {"this_calculation": ["r²SCAN single point with force-theorem magnetic anisotropy, stopped by an error (24 atoms, 64 k-points, spin-polarised): 65 s on 16 vCPUs (AMD EPYC).", "r²SCAN single point (24 atoms, 64 k-points, spin-polarised): 32 s on 16 vCPUs (AMD EPYC).", "pymatgen, Ewald sums of magnetic dipoles: 1 s on 4 vCPUs (AMD EPYC).", "Together these used 26 vCPU-minutes."]}}